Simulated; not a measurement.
{"material": "amorphous Zr₆₉Nb₂₁Ge₅Te₅ oxide", "nominal_atomic_percent": {"Ge": 1.61, "Nb": 6.76, "O": 67.79, "Te": 1.61, "Zr": 22.22}, "how_its_cells_were_made": "The learned potential PET-MAD-S 1.6 cooled 6 melts of about 100 atoms (starting temperature 3300 to 3700 K) at 72 to 82 K/ps, with its pressure corrected to DFT's, to 45% of their starting temperature, and then to 300 K in a few ps. VASP, in r²SCAN+rVV10 without spin, then relaxed each glass's atoms and volume at 0 K. Springs kept the hot anions from pairing. So fast a quench leaves more disorder than a real glass has, and the composition may really crystallise or unmix.", "cell": "Number 3 of 6. One cell's values scatter about the glass's.", "atoms_in_the_cell": {"Ge": 2, "Nb": 6, "O": 67, "Te": 2, "Zr": 22}, "structure": {"method": "A learned potential's quench, last relaxed in r²SCAN+rVV10 by our DFT code.", "cubic_cell_side_angstrom": 10.659, "positions_angstrom": {"Ge": [[0.68, 3.13, 4.01], [7.13, 4.38, 1.96]], "Nb": [[3.03, 5.18, 7.83], [2.89, 5.66, 4.67], [9.57, 1.9, 8.08], [1.95, 3.51, 10.51], [4.0, 0.56, 8.25], [8.77, 7.58, 4.18]], "O": [[8.15, 3.06, 9.76], [2.4, 0.59, 9.16], [3.24, 4.26, 6.08], [5.89, 3.99, 5.87], [3.48, 3.26, 1.01], [7.75, 0.53, 0.15], [9.47, 6.39, 8.15], [3.19, 7.19, 7.66], [1.17, 7.31, 1.9], [8.59, 4.85, 1.08], [0.77, 8.2, 8.57], [2.34, 7.62, 4.83], [7.29, 5.16, 8.71], [9.58, 0.54, 1.91], [5.45, 9.05, 4.92], [10.26, 6.44, 0.04], [10.11, 9.26, 0.04], [3.93, 1.66, 6.74], [9.65, 8.78, 2.88], [0.68, 9.65, 5.27], [4.71, 6.6, 5.51], [5.86, 10.33, 7.13], [8.23, 4.88, 6.23], [2.43, 2.62, 4.03], [7.79, 8.34, 10.14], [6.35, 7.63, 7.54], [0.02, 1.05, 7.01], [5.42, 1.13, 9.37], [1.92, 5.11, 1.04], [10.62, 3.75, 0.01], [3.55, 6.62, 3.03], [10.16, 1.26, 9.83], [1.32, 4.97, 3.82], [8.55, 9.99, 8.2], [1.55, 10.23, 2.01], [4.65, 9.32, 8.96], [7.08, 10.54, 2.9], [7.17, 6.83, 4.91], [1.52, 5.86, 6.49], [7.35, 7.94, 2.68], [10.14, 3.8, 8.04], [9.56, 6.05, 3.46], [2.94, 10.53, 4.08], [4.0, 0.31, 1.0], [4.73, 1.82, 2.99], [4.85, 5.16, 8.15], [5.84, 4.4, 0.3], [6.13, 1.7, 5.06], [7.93, 2.08, 7.25], [8.5, 9.33, 5.13], [2.31, 8.96, 10.58], [3.77, 6.82, 0.3], [2.93, 3.38, 8.9], [1.47, 1.83, 0.8], [10.43, 3.34, 2.49], [4.09, 4.46, 3.68], [2.87, 9.72, 6.8], [7.59, 4.01, 3.6], [6.12, 9.59, 0.6], [7.2, 2.59, 1.54], [1.7, 5.42, 9.23], [8.52, 1.21, 4.76], [5.96, 5.7, 2.33], [10.25, 3.55, 5.32], [10.13, 7.29, 5.75], [4.28, 8.75, 2.41], [0.54, 1.28, 4.11]], "Te": [[1.88, 0.48, 5.57], [6.29, 3.64, 9.26]], "Zr": [[4.09, 5.16, 1.58], [9.18, 2.19, 0.84], [6.78, 10.09, 9.19], [9.73, 10.61, 3.91], [1.36, 8.04, 6.64], [10.59, 5.39, 1.91], [4.29, 8.85, 0.34], [5.97, 0.87, 1.59], [8.26, 9.39, 1.3], [9.39, 8.34, 8.96], [10.14, 5.3, 6.43], [2.34, 8.55, 3.0], [2.85, 1.27, 2.35], [9.26, 4.97, 9.59], [5.57, 7.44, 3.61], [1.0, 10.58, 0.04], [7.76, 3.06, 5.29], [4.46, 2.82, 4.95], [6.83, 10.53, 5.26], [1.59, 7.08, 10.5], [4.73, 8.43, 6.83], [6.46, 5.79, 6.67]]}}, "density": {"method": "The volume that VASP's r²SCAN+rVV10 gave after the learned potential's quench.", "known_error": "It was 4% from the measured density (root mean square) in 45 oxide glasses and dense films.", "g_per_cm3": 5.53}, "thermal_conductivity": {"method": "Calculated by the harmonic theory of Allen and Feldman, in r²SCAN+rVV10 without spin, by our plane-wave PAW DFT code. That relaxed the cell's atoms again at its volume, to 0.003 eV/Å, and found its force constants by perturbation theory, at 500 eV and Γ. They were interpolated to 4×4×4 wavevectors, with the long-ranged forces of the Born charges. A mode's diffusivity sums its couplings to the others by the heat flux, and we gave that sum's delta function a Gaussian's standard deviation of 1.1 meV, which is four spacings of the lower half of the modes. The modes have Bose–Einstein statistics, and the structure is frozen at every temperature. Anharmonicity, the long free paths of sound waves, any electrons' heat and a film's interfaces are left out.", "known_error": "It usually reads low, and it failed its check on films. For about 55 bulk oxide glasses at room temperature, it gave a median 0.8 of the measured value, and 0.65 to 1.1 for eight in ten. About a quarter of those were measured as diffusivities, which we multiplied by our own heat capacities. For 19 oxide and nitride films the median was 0.8 too, but that range was 0.5 to 1.6, and it predicted the changes between one laboratory's films no better than assuming none. In–Zn and In–Ga–Zn oxides read 0.45 to 0.75, and no oxide of Hf or Zr could be checked. Other temperatures are nearly unchecked, and the cold values can be much lower still, as Si₃N₄'s was at 100 K.", "at_300_k_w_per_m_k": 0.996, "along_x_y_and_z_at_300_k_w_per_m_k": [1.01, 1.0, 0.971], "by_temperature_w_per_m_k": {"100 K": 0.471, "150 K": 0.675, "200 K": 0.821, "250 K": 0.924, "300 K": 0.996, "400 K": 1.08, "500 K": 1.13, "600 K": 1.16}}, "dielectric_response": {"method": "Perturbation theory in r²SCAN+rVV10 by our DFT code, on a shifted 2×2×2 mesh, with the ions' part from the harmonic modes at Γ. One soft mode can dominate that part in a cell.", "known_error": "These weren't themselves checked against measurements. In 356 oxide cells both constants were a median 2% above those of a method in VASP, whose static constant erred by about 25% against measured oxides. That one was 1.6 to 1.8 times too high for five of nine films with much La or Zr, and only 0.4 to 0.6 of the four highest measured constants, those of Nb₂O₅, SrTa₂O₆, LaLuO₃ and a bismuth borate.", "electronic_dielectric_constant": 4.91, "static_dielectric_constant": 24.7, "mean_born_charges_e": {"Ge": 4.21, "Nb": 5.85, "O": -2.53, "Te": 4.92, "Zr": 5.28}}, "run_times": ["r²SCAN+rVV10 relaxation, perturbation theory with a field and Allen–Feldman sums in our DFT code (99 atoms): 500 s on 16 vCPUs (AMD EPYC)."]}